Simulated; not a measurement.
{"material": "amorphous Al₀.₈Zr₀.₂O₁.₆ on Ge₇Sn", "family": "amorphous insulators on silicon, germanium and other cubic channels", "design": {"channel": "Ge7Sn", "host": "Al", "guest": "Zr", "share": 0.2, "nitrogen": 0}, "what": "one periodic stack of amorphous Al₀.₈Zr₀.₂O₁.₆ and Ge₇Sn(001), with two interfaces", "formula": "Al48Sn12Zr12Ge76O112", "method": "A stack is periodic, with two abrupt interfaces on Ge₇Sn(001), and has no native oxide, interlayer, hydrogen or fixed charge. The insulator has just enough extra anions to take the electrons of the faces' cut bonds. The channel is an unstrained, ordered cell of eight atoms, and not a random alloy. The insulator was melted and quenched between the faces by the learned potential PET-MAD, with every mass set to 25 u, under restraints that keep the channel whole, its back bonds free of anions, the anions apart and the film unpolarised. Then r²SCAN relaxed it for up to about eight steps at one k-point, with the channel's inner planes held, and lined up the two sides by the potentials at their atoms. The insulator's edges are medians over 6 cells of the glass alone, which PET-MAD quenched and r²SCAN relaxed. They are from PBE0 with 1/ε∞ of exact exchange, in one snapshot of PET-MAD's zero-point and 300 K vibrations. The channel's edges are HSE06's at r²SCAN's lattice, with the valence edge raised as spin–orbit coupling raises r²SCAN's. The code is our DFT code, but for the channel's lattice and spin–orbit shift and the glass's ε∞, which are VASP's.", "check_against_measurements": {"summary": "This method failed its check, against internal photoemission from one group on 12 channels and photoemission from seven groups on silicon. Between channels, a change in the insulator's conduction edge over the channel's valence edge was 0.68 eV off (root mean square), where 0.5 was allowed and predicting no change gives 0.70. A change of insulator was 0.69 eV off for electrons, against 0.64, and 0.87 for holes, against 0.92. Without silica, both were about twice as far off as predicting no change. Against internal photoemission, the conduction edges of insulators other than silica lay 0.5 eV too low on silicon, on average, and 0.5 eV too high on germanium. Barriers for holes were 0.7 eV too high on average, and Al₂O₃'s and HfO₂'s on silicon 0.9 to 2.3 eV too high. Nine of the alloy channels weren't compared, SiGe among them. The channel's gap, which the barrier for electrons subtracts, is unchecked, as are the density, the permittivity and the bonds.", "properties": {}}, "caveats": ["The potential feels no long-range field, and it sets where the ions near the interface end up, and so the interface's dipole. Melting eight pairs again in r²SCAN moved their mean barriers by up to 0.7 eV, and the standard errors leave that out.", "A stack has a gap if r²SCAN gives it over 0.3 eV at its one k-point. The others are averaged in, and the mean is unsound if they are the majority.", "By our own rule, a cell is partly crystallised if its cations' strongest Bragg peak is over half a perfect crystal's. Glassy ones have 0.15 to 0.4 of it, and some lie between.", "The hybrid's gaps of these glasses can miss those of real films by about 2 eV either way. Silica's is 9.9 eV against a measured 8.9 (Afanas'ev and Stesmans, 2000)."], "caution": "Some of these results are doubtful; see the notes after them.", "against_photoemission": "This very pair wasn't compared. In the check's Al₂O₃ on Ge₇Sn, the insulator's conduction edge over the channel's valence edge is within 0.1 eV of one group's measured value, and the barrier for holes is 0.97 eV above what follows from that group's gap of the insulator. This design may miss by another amount.", "this_stack": {"electron_barrier_ev": 3.117, "hole_barrier_ev": 3.783, "r2scan_gap_at_one_k_point_ev": 0.19}, "mean_of_all_stacks": {"electron_barrier_ev": 3.314, "hole_barrier_ev": 3.587, "percent_with_a_gap": 80.0}, "partly_crystallised": false, "strongest_bragg_peak_of_the_cations": 0.163, "mean_atom_of_the_channel_faces": {"bonds_to_insulator_anions": 2.062, "bonds_to_insulator_cations": 0.125, "bonds_along_the_face": 0.0, "share_with_under_four_bonds": 0.062}, "largest_force_left_ev_angstrom": 0.068, "quench_ps": 13.8, "structure_from_learned_potential": {"lattice_angstrom": [[11.592, 0.0, 0.0], [0.0, 11.592, 0.0], [0.0, 0.0, 32.136]], "sites_fractional": [["Ge", 0.9697, 0.9658, 0.4499], ["Ge", 0.2599, 0.294, 0.4552], ["Ge", 0.9941, 0.471, 0.4487], ["Ge", 0.2598, 0.7639, 0.4431], ["Ge", 0.4586, 0.9699, 0.4565], ["Ge", 0.7867, 0.2604, 0.4578], ["Ge", 0.4879, 0.4861, 0.4603], ["Ge", 0.7506, 0.8017, 0.4566], ["Ge", 0.1303, 0.3756, 0.4017], ["Sn", 0.3676, 0.1315, 0.4118], ["Ge", 0.1116, 0.8645, 0.4028], ["Sn", 0.394, 0.624, 0.4043], ["Ge", 0.6249, 0.3654, 0.4158], ["Sn", 0.8814, 0.1277, 0.4035], ["Ge", 0.6137, 0.8904, 0.4074], ["Sn", 0.8695, 0.6366, 0.415], ["Ge", 0.009, 0.2559, 0.3578], ["Ge", 0.2396, 0.9988, 0.3627], ["Ge", 0.9954, 0.7424, 0.3591], ["Ge", 0.2516, 0.5017, 0.3597], ["Ge", 0.5057, 0.2519, 0.3639], ["Ge", 0.7437, 0.9991, 0.3607], ["Ge", 0.5133, 0.76, 0.3591], ["Ge", 0.7422, 0.4976, 0.3665], ["Ge", 0.125, 0.125, 0.3171], ["Ge", 0.375, 0.375, 0.3171], ["Ge", 0.125, 0.625, 0.3171], ["Ge", 0.375, 0.875, 0.3171], ["Ge", 0.625, 0.125, 0.3171], ["Ge", 0.875, 0.375, 0.3171], ["Ge", 0.625, 0.625, 0.3171], ["Ge", 0.875, 0.875, 0.3171], ["Ge", 0.0041, 0.9959, 0.2735], ["Ge", 0.2459, 0.2541, 0.2735], ["Ge", 0.0041, 0.4959, 0.2735], ["Ge", 0.2459, 0.7541, 0.2735], ["Ge", 0.5041, 0.9959, 0.2735], ["Ge", 0.7459, 0.2541, 0.2735], ["Ge", 0.5041, 0.4959, 0.2735], ["Ge", 0.7459, 0.7541, 0.2735], ["Ge", 0.125, 0.375, 0.2269], ["Sn", 0.375, 0.125, 0.2269], ["Ge", 0.125, 0.875, 0.2269], ["Sn", 0.375, 0.625, 0.2269], ["Ge", 0.625, 0.375, 0.2269], ["Sn", 0.875, 0.125, 0.2269], ["Ge", 0.625, 0.875, 0.2269], ["Sn", 0.875, 0.625, 0.2269], ["Ge", 0.0041, 0.2541, 0.1804], ["Ge", 0.2459, 0.9959, 0.1804], ["Ge", 0.0041, 0.7541, 0.1804], ["Ge", 0.2459, 0.4959, 0.1804], ["Ge", 0.5041, 0.2541, 0.1804], ["Ge", 0.7459, 0.9959, 0.1804], ["Ge", 0.5041, 0.7541, 0.1804], ["Ge", 0.7459, 0.4959, 0.1804], ["Ge", 0.125, 0.125, 0.1368], ["Ge", 0.375, 0.375, 0.1368], ["Ge", 0.125, 0.625, 0.1368], ["Ge", 0.375, 0.875, 0.1368], ["Ge", 0.625, 0.125, 0.1368], ["Ge", 0.875, 0.375, 0.1368], ["Ge", 0.625, 0.625, 0.1368], ["Ge", 0.875, 0.875, 0.1368], ["Ge", 0.9976, 0.9974, 0.0841], ["Ge", 0.2594, 0.2408, 0.0927], ["Ge", 0.0116, 0.4851, 0.0905], ["Ge", 0.2416, 0.7568, 0.0903], ["Ge", 0.5117, 0.9905, 0.0927], ["Ge", 0.7504, 0.2597, 0.0904], ["Ge", 0.5036, 0.4988, 0.0926], ["Ge", 0.7618, 0.7453, 0.0934], ["Ge", 0.1421, 0.3574, 0.0453], ["Sn", 0.3804, 0.1052, 0.0426], ["Ge", 0.1224, 0.8618, 0.0358], ["Sn", 0.3708, 0.6223, 0.0453], ["Ge", 0.6402, 0.3947, 0.0456], ["Sn", 0.8758, 0.1547, 0.0321], ["Ge", 0.6517, 0.8776, 0.05], ["Sn", 0.8915, 0.6216, 0.0425], ["Ge", 0.0507, 0.2466, 0.9871], ["Ge", 0.235, 0.0015, 0.9886], ["Ge", 0.049, 0.692, 0.9879], ["Ge", 0.2759, 0.4627, 0.9976], ["Ge", 0.5229, 0.2534, 0.0083], ["Ge", 0.7467, 0.9576, 0.9846], ["Ge", 0.5174, 0.7606, 0.0104], ["Ge", 0.7257, 0.5473, 0.9918], ["O", 0.8149, 0.2696, 0.7565], ["O", 0.267, 0.3569, 0.7496], ["Al", 0.3523, 0.5648, 0.5936], ["O", 0.7746, 0.5403, 0.9386], ["O", 0.2783, 0.9866, 0.9364], ["O", 0.9972, 0.0939, 0.7207], ["Al", 0.7394, 0.0587, 0.6082], ["O", 0.8558, 0.0065, 0.5713], ["Al", 0.6929, 0.6, 0.5201], ["O", 0.3783, 0.6502, 0.9359], ["O", 0.8288, 0.5415, 0.5118], ["Zr", 0.1192, 0.7508, 0.6106], ["Al", 0.9301, 0.4423, 0.5305], ["O", 0.1938, 0.5081, 0.8799], ["O", 0.8209, 0.7794, 0.8893], ["Al", 0.118, 0.0532, 0.6809], ["Al", 0.1278, 0.2446, 0.548], ["O", 0.0418, 0.3542, 0.7563], ["O", 0.4871, 0.2864, 0.7838], ["O", 0.457, 0.1242, 0.8336], ["O", 0.3649, 0.529, 0.6813], ["O", 0.0888, 0.5301, 0.809], ["Zr", 0.0412, 0.5415, 0.7478], ["O", 0.8886, 0.922, 0.9705], ["Zr", 0.1978, 0.3341, 0.8915], ["Al", 0.4864, 0.4562, 0.6614], ["Al", 0.2569, 0.6527, 0.6783], ["Al", 0.7374, 0.2411, 0.6551], ["Al", 0.8761, 0.011, 0.6892], ["Al", 0.5198, 0.6264, 0.9309], ["O", 0.0791, 0.8983, 0.5736], ["Al", 0.9922, 0.0139, 0.5937], ["Al", 0.2011, 0.2268, 0.6389], ["O", 0.9976, 0.3189, 0.5534], ["O", 0.7875, 0.3732, 0.6705], ["O", 0.3598, 0.7701, 0.683], ["O", 0.8805, 0.4575, 0.5875], ["Al", 0.5075, 0.6839, 0.762], ["Zr", 0.329, 0.0522, 0.8803], ["O", 0.0445, 0.9232, 0.9031], ["Zr", 0.3653, 0.9052, 0.7298], ["Al", 0.5386, 0.4002, 0.7534], ["Al", 0.7537, 0.6255, 0.7781], ["O", 0.3778, 0.2715, 0.8961], ["O", 0.9164, 0.8568, 0.6959], ["O", 0.8175, 0.7673, 0.7934], ["Al", 0.0303, 0.0704, 0.7753], ["O", 0.6536, 0.8953, 0.8406], ["O", 0.0825, 0.316, 0.9404], ["O", 0.5641, 0.3574, 0.8545], ["O", 0.1835, 0.939, 0.7109], ["O", 0.12, 0.7471, 0.6735], ["O", 0.2791, 0.3187, 0.8304], ["O", 0.567, 0.5232, 0.504], ["O", 0.0788, 0.9907, 0.4847], ["Al", 0.9625, 0.4543, 0.8346], ["O", 0.235, 0.6193, 0.6238], ["Al", 0.7728, 0.0352, 0.5258], ["O", 0.4565, 0.2106, 0.5585], ["Al", 0.7881, 0.3906, 0.7858], ["O", 0.9035, 0.3585, 0.4738], ["Al", 0.4338, 0.2856, 0.8387], ["O", 0.0303, 0.2876, 0.6437], ["O", 0.4472, 0.9867, 0.596], ["O", 0.8246, 0.3646, 0.8386], ["O", 0.0291, 0.9184, 0.771], ["O", 0.5416, 0.4754, 0.9241], ["O", 0.994, 0.0228, 0.6479], ["O", 0.9388, 0.4796, 0.7014], ["O", 0.4539, 0.972, 0.6784], ["O", 0.7729, 0.9846, 0.7379], ["Al", 0.3223, 0.4884, 0.7325], ["O", 0.6986, 0.1167, 0.883], ["O", 0.9265, 0.1108, 0.8125], ["Zr", 0.7499, 0.7896, 0.684], ["Al", 0.5437, 0.8748, 0.9245], ["Al", 0.2461, 0.5967, 0.923], ["Al", 0.0583, 0.8325, 0.7176], ["O", 0.9402, 0.1305, 0.9067], ["O", 0.5745, 0.7392, 0.8981], ["O", 0.8113, 0.6442, 0.6466], ["O", 0.5142, 0.3525, 0.7002], ["O", 0.4927, 0.9823, 0.891], ["Al", 0.6126, 0.6411, 0.6173], ["O", 0.0664, 0.1107, 0.5602], ["O", 0.8297, 0.9287, 0.4825], ["O", 0.4294, 0.4343, 0.6088], ["O", 0.1777, 0.1476, 0.8868], ["O", 0.6203, 0.1563, 0.6396], ["Al", 0.1031, 0.6176, 0.857], ["O", 0.7651, 0.6322, 0.7222], ["O", 0.4547, 0.5343, 0.7567], ["Zr", 0.949, 0.2944, 0.7055], ["O", 0.7066, 0.6244, 0.5747], ["Al", 0.1352, 0.9933, 0.5334], ["O", 0.5586, 0.2419, 0.9519], ["Al", 0.596, 0.04, 0.8525], ["O", 0.0657, 0.4887, 0.4993], ["O", 0.1815, 0.2562, 0.4983], ["O", 0.2069, 0.0704, 0.6312], ["O", 0.8153, 0.1606, 0.6921], ["O", 0.6551, 0.0447, 0.5621], ["O", 0.9647, 0.5582, 0.8745], ["O", 0.2867, 0.5388, 0.5476], ["Al", 0.7876, 0.5252, 0.6825], ["Zr", 0.6841, 0.4322, 0.8859], ["O", 0.7688, 0.3027, 0.9144], ["O", 0.3636, 0.2372, 0.6452], ["O", 0.41, 0.3514, 0.9915], ["O", 0.2818, 0.843, 0.6069], ["O", 0.2264, 0.2865, 0.5876], ["O", 0.3253, 0.4359, 0.472], ["O", 0.5001, 0.9668, 0.7686], ["Zr", 0.6634, 0.8967, 0.7772], ["O", 0.6089, 0.7887, 0.728], ["Al", 0.5063, 0.128, 0.7756], ["Al", 0.7384, 0.1356, 0.7481], ["Al", 0.9675, 0.795, 0.7935], ["O", 0.6193, 0.6936, 0.8], ["O", 0.1962, 0.6694, 0.4782], ["Al", 0.1501, 0.3162, 0.7988], ["O", 0.3575, 0.8597, 0.4687], ["O", 0.4653, 0.6669, 0.6025], ["O", 0.7649, 0.9616, 0.6512], ["O", 0.1743, 0.1976, 0.6929], ["Al", 0.8573, 0.6311, 0.9034], ["O", 0.1815, 0.7123, 0.8932], ["O", 0.8171, 0.2084, 0.6092], ["Zr", 0.4855, 0.1481, 0.6799], ["O", 0.5975, 0.1555, 0.7278], ["O", 0.11, 0.099, 0.9715], ["O", 0.3748, 0.1204, 0.736], ["O", 0.2013, 0.579, 0.7248], ["Al", 0.9275, 0.3165, 0.6032], ["O", 0.1558, 0.1651, 0.7795], ["O", 0.0534, 0.7597, 0.8361], ["O", 0.7485, 0.1169, 0.9816], ["O", 0.0528, 0.3292, 0.8437], ["O", 0.2466, 0.9346, 0.8502], ["O", 0.6047, 0.6505, 0.9788], ["O", 0.019, 0.7123, 0.7504], ["Al", 0.918, 0.8515, 0.9237], ["O", 0.9637, 0.7102, 0.9405], ["Al", 0.6932, 0.1831, 0.9341], ["O", 0.7363, 0.5936, 0.8626], ["Al", 0.2169, 0.5371, 0.5023], ["Al", 0.6861, 0.7472, 0.8582], ["O", 0.62, 0.781, 0.6397], ["O", 0.6182, 0.5318, 0.6556], ["O", 0.5229, 0.0158, 0.5014], ["O", 0.3833, 0.7666, 0.7638], ["Al", 0.5045, 0.0702, 0.5528], ["O", 0.2767, 0.0216, 0.542], ["O", 0.6765, 0.9314, 0.9384], ["O", 0.7746, 0.1679, 0.5002], ["Al", 0.292, 0.9916, 0.5942], ["Al", 0.3833, 0.2939, 0.5928], ["Al", 0.2532, 0.2087, 0.7393], ["O", 0.2942, 0.4391, 0.9411], ["O", 0.6693, 0.4655, 0.7689], ["Zr", 0.8566, 0.1885, 0.8607], ["Al", 0.8538, 0.6058, 0.5951], ["O", 0.8764, 0.5196, 0.7878], ["O", 0.6601, 0.0911, 0.7988], ["O", 0.6783, 0.7361, 0.4966], ["Zr", 0.4469, 0.8359, 0.6332], ["O", 0.9838, 0.6761, 0.5866], ["Al", 0.143, 0.8429, 0.8709], ["Al", 0.4414, 0.3589, 0.936], ["O", 0.1562, 0.5912, 0.9704], ["O", 0.4693, 0.8523, 0.9708], ["Al", 0.0747, 0.0724, 0.9166]]}, "structure_after_r2scan": {"lattice_angstrom": [[11.592, 0.0, 0.0], [0.0, 11.592, 0.0], [0.0, 0.0, 32.136]], "sites_fractional": [["Ge", 0.9635, 0.9225, 0.4465], ["Ge", 0.2319, 0.2971, 0.4566], ["Ge", 0.97, 0.4817, 0.4504], ["Ge", 0.2516, 0.7619, 0.4421], ["Ge", 0.4364, 0.9727, 0.4596], ["Ge", 0.7709, 0.2575, 0.4614], ["Ge", 0.4733, 0.4748, 0.4615], ["Ge", 0.7174, 0.8187, 0.463], ["Ge", 0.1082, 0.3813, 0.4025], ["Sn", 0.3555, 0.1398, 0.4139], ["Ge", 0.1199, 0.8701, 0.3986], ["Sn", 0.3902, 0.6227, 0.4065], ["Ge", 0.6171, 0.3622, 0.4158], ["Sn", 0.8858, 0.1169, 0.4127], ["Ge", 0.5981, 0.8969, 0.4071], ["Sn", 0.8549, 0.6581, 0.4175], ["Ge", 0.9977, 0.247, 0.3593], ["Ge", 0.245, 0.0016, 0.3604], ["Ge", 0.9961, 0.7431, 0.3591], ["Ge", 0.2471, 0.4992, 0.3609], ["Ge", 0.5018, 0.2491, 0.3635], ["Ge", 0.7435, 0.0029, 0.3627], ["Ge", 0.5089, 0.7567, 0.3592], ["Ge", 0.7424, 0.5008, 0.3673], ["Ge", 0.125, 0.125, 0.3171], ["Ge", 0.375, 0.375, 0.3171], ["Ge", 0.125, 0.625, 0.3171], ["Ge", 0.375, 0.875, 0.3171], ["Ge", 0.625, 0.125, 0.3171], ["Ge", 0.875, 0.375, 0.3171], ["Ge", 0.625, 0.625, 0.3171], ["Ge", 0.875, 0.875, 0.3171], ["Ge", 0.0041, 0.9959, 0.2735], ["Ge", 0.2459, 0.2541, 0.2735], ["Ge", 0.0041, 0.4959, 0.2735], ["Ge", 0.2459, 0.7541, 0.2735], ["Ge", 0.5041, 0.9959, 0.2735], ["Ge", 0.7459, 0.2541, 0.2735], ["Ge", 0.5041, 0.4959, 0.2735], ["Ge", 0.7459, 0.7541, 0.2735], ["Ge", 0.125, 0.375, 0.2269], ["Sn", 0.375, 0.125, 0.2269], ["Ge", 0.125, 0.875, 0.2269], ["Sn", 0.375, 0.625, 0.2269], ["Ge", 0.625, 0.375, 0.2269], ["Sn", 0.875, 0.125, 0.2269], ["Ge", 0.625, 0.875, 0.2269], ["Sn", 0.875, 0.625, 0.2269], ["Ge", 0.0041, 0.2541, 0.1804], ["Ge", 0.2459, 0.9959, 0.1804], ["Ge", 0.0041, 0.7541, 0.1804], ["Ge", 0.2459, 0.4959, 0.1804], ["Ge", 0.5041, 0.2541, 0.1804], ["Ge", 0.7459, 0.9959, 0.1804], ["Ge", 0.5041, 0.7541, 0.1804], ["Ge", 0.7459, 0.4959, 0.1804], ["Ge", 0.125, 0.125, 0.1368], ["Ge", 0.375, 0.375, 0.1368], ["Ge", 0.125, 0.625, 0.1368], ["Ge", 0.375, 0.875, 0.1368], ["Ge", 0.625, 0.125, 0.1368], ["Ge", 0.875, 0.375, 0.1368], ["Ge", 0.625, 0.625, 0.1368], ["Ge", 0.875, 0.875, 0.1368], ["Ge", 0.9947, 0.9965, 0.0845], ["Ge", 0.2572, 0.2426, 0.0939], ["Ge", 0.0085, 0.4858, 0.0919], ["Ge", 0.2371, 0.7589, 0.0909], ["Ge", 0.5069, 0.9929, 0.0942], ["Ge", 0.7471, 0.2629, 0.092], ["Ge", 0.5014, 0.4999, 0.0934], ["Ge", 0.7607, 0.746, 0.0948], ["Ge", 0.1389, 0.3602, 0.0479], ["Sn", 0.3744, 0.1057, 0.0437], ["Ge", 0.1164, 0.8643, 0.0368], ["Sn", 0.3669, 0.6249, 0.0469], ["Ge", 0.6327, 0.3926, 0.0468], ["Sn", 0.8734, 0.1576, 0.0369], ["Ge", 0.6434, 0.8766, 0.0537], ["Sn", 0.8816, 0.6168, 0.044], ["Ge", 0.0421, 0.2471, 0.9928], ["Ge", 0.2271, 0.0041, 0.9917], ["Ge", 0.035, 0.6957, 0.9918], ["Ge", 0.2712, 0.4656, 0.0016], ["Ge", 0.5108, 0.2563, 0.0107], ["Ge", 0.7249, 0.9716, 0.9915], ["Ge", 0.5124, 0.7617, 0.0129], ["Ge", 0.7133, 0.5445, 0.9952], ["O", 0.7852, 0.2678, 0.7628], ["O", 0.2302, 0.3614, 0.7553], ["Al", 0.3124, 0.5703, 0.5961], ["O", 0.766, 0.5336, 0.9435], ["O", 0.2716, 0.9894, 0.9402], ["O", 0.9619, 0.0964, 0.7261], ["Al", 0.7033, 0.066, 0.6137], ["O", 0.8158, 0.0153, 0.5774], ["Al", 0.6637, 0.597, 0.5229], ["O", 0.3686, 0.6561, 0.9368], ["O", 0.8123, 0.56, 0.5283], ["Zr", 0.0802, 0.7505, 0.6157], ["Al", 0.9093, 0.4438, 0.5324], ["O", 0.1721, 0.5114, 0.8856], ["O", 0.8031, 0.784, 0.8944], ["Al", 0.0805, 0.0552, 0.6851], ["Al", 0.096, 0.2384, 0.5485], ["O", 0.0057, 0.3557, 0.7629], ["O", 0.4596, 0.2942, 0.7879], ["O", 0.426, 0.1311, 0.8363], ["O", 0.3262, 0.5298, 0.6857], ["O", 0.065, 0.5298, 0.814], ["Zr", 0.0149, 0.5434, 0.7523], ["O", 0.8564, 0.9179, 0.974], ["Zr", 0.1778, 0.3379, 0.8961], ["Al", 0.4455, 0.4582, 0.664], ["Al", 0.2225, 0.6545, 0.6826], ["Al", 0.7044, 0.2516, 0.6604], ["Al", 0.8386, 0.0122, 0.6934], ["Al", 0.5117, 0.6359, 0.9321], ["O", 0.0422, 0.9002, 0.5814], ["Al", 0.9538, 0.0175, 0.5977], ["Al", 0.1605, 0.23, 0.6426], ["O", 0.9698, 0.3199, 0.5563], ["O", 0.7561, 0.3782, 0.6814], ["O", 0.3256, 0.7722, 0.6876], ["O", 0.8507, 0.4542, 0.5953], ["Al", 0.4786, 0.6854, 0.7645], ["Zr", 0.3081, 0.0568, 0.8821], ["O", 0.0293, 0.9243, 0.9097], ["Zr", 0.3282, 0.906, 0.7332], ["Al", 0.5109, 0.4048, 0.7558], ["Al", 0.7243, 0.6235, 0.7808], ["O", 0.3549, 0.277, 0.9005], ["O", 0.8794, 0.8583, 0.7009], ["O", 0.7891, 0.756, 0.8058], ["Al", 0.9996, 0.0708, 0.7798], ["O", 0.6337, 0.9011, 0.8412], ["O", 0.068, 0.3195, 0.9466], ["O", 0.5394, 0.357, 0.8611], ["O", 0.1451, 0.9412, 0.7162], ["O", 0.084, 0.7452, 0.6796], ["O", 0.2516, 0.3212, 0.8353], ["O", 0.5519, 0.5032, 0.5066], ["O", 0.045, 0.9384, 0.4912], ["Al", 0.9373, 0.4573, 0.8384], ["O", 0.1973, 0.62, 0.6284], ["Al", 0.7294, 0.0454, 0.5312], ["O", 0.4183, 0.2142, 0.5635], ["Al", 0.7596, 0.3905, 0.7908], ["O", 0.8693, 0.3783, 0.4783], ["Al", 0.4084, 0.2909, 0.8421], ["O", 0.9987, 0.2852, 0.6475], ["O", 0.4073, 0.9938, 0.6015], ["O", 0.8001, 0.3675, 0.8439], ["O", 0.9928, 0.9187, 0.7768], ["O", 0.5281, 0.4812, 0.9296], ["O", 0.9556, 0.0271, 0.6526], ["O", 0.9247, 0.4815, 0.7032], ["O", 0.4178, 0.9753, 0.6834], ["O", 0.7412, 0.9908, 0.7432], ["Al", 0.2911, 0.4908, 0.7372], ["O", 0.6824, 0.1205, 0.8824], ["O", 0.9063, 0.1112, 0.8204], ["Zr", 0.7172, 0.785, 0.6837], ["Al", 0.5313, 0.8916, 0.927], ["Al", 0.2336, 0.6026, 0.9266], ["Al", 0.0208, 0.832, 0.7224], ["O", 0.9193, 0.1299, 0.9153], ["O", 0.5698, 0.756, 0.903], ["O", 0.7783, 0.6439, 0.6476], ["O", 0.4761, 0.3564, 0.7039], ["O", 0.4748, 0.9897, 0.8916], ["Al", 0.5697, 0.6418, 0.6193], ["O", 0.0268, 0.107, 0.5606], ["O", 0.7533, 0.9358, 0.4951], ["O", 0.384, 0.4383, 0.6122], ["O", 0.1576, 0.1496, 0.8924], ["O", 0.5874, 0.1657, 0.6452], ["Al", 0.0813, 0.6192, 0.8618], ["O", 0.7441, 0.6325, 0.7254], ["O", 0.425, 0.5367, 0.7605], ["Zr", 0.9198, 0.2934, 0.7102], ["O", 0.663, 0.6269, 0.5774], ["Al", 0.0966, 0.9832, 0.5371], ["O", 0.5396, 0.2384, 0.9551], ["Al", 0.5762, 0.0473, 0.8526], ["O", 0.0431, 0.4908, 0.5015], ["O", 0.1545, 0.2491, 0.4995], ["O", 0.1686, 0.0732, 0.6366], ["O", 0.7811, 0.1646, 0.6967], ["O", 0.6151, 0.0578, 0.569], ["O", 0.9422, 0.5607, 0.8789], ["O", 0.2508, 0.5503, 0.5495], ["Al", 0.7804, 0.5298, 0.6854], ["Zr", 0.666, 0.4271, 0.8911], ["O", 0.7438, 0.2951, 0.9206], ["O", 0.3236, 0.2425, 0.6495], ["O", 0.3988, 0.3571, 0.9948], ["O", 0.2446, 0.8463, 0.6134], ["O", 0.1873, 0.2826, 0.5904], ["O", 0.3029, 0.4337, 0.4753], ["O", 0.4647, 0.9717, 0.7715], ["Zr", 0.6246, 0.9025, 0.778], ["O", 0.5803, 0.7865, 0.7307], ["Al", 0.472, 0.1347, 0.7776], ["Al", 0.7035, 0.1409, 0.7505], ["Al", 0.9369, 0.7943, 0.8004], ["O", 0.5904, 0.6934, 0.8026], ["O", 0.1759, 0.6658, 0.4743], ["Al", 0.121, 0.3188, 0.8035], ["O", 0.3385, 0.8602, 0.4719], ["O", 0.423, 0.6734, 0.6058], ["O", 0.7264, 0.9642, 0.6564], ["O", 0.1356, 0.2012, 0.6978], ["Al", 0.8342, 0.6329, 0.9072], ["O", 0.1646, 0.7154, 0.897], ["O", 0.7841, 0.2156, 0.6155], ["Zr", 0.4487, 0.152, 0.6823], ["O", 0.5624, 0.1601, 0.7304], ["O", 0.0999, 0.0999, 0.9766], ["O", 0.3415, 0.1286, 0.7401], ["O", 0.1738, 0.5876, 0.732], ["Al", 0.8987, 0.3156, 0.6059], ["O", 0.125, 0.1671, 0.7841], ["O", 0.03, 0.7618, 0.8417], ["O", 0.741, 0.1283, 0.9918], ["O", 0.026, 0.3308, 0.8502], ["O", 0.2238, 0.9377, 0.8539], ["O", 0.5978, 0.653, 0.9815], ["O", 0.9837, 0.7127, 0.7567], ["Al", 0.9017, 0.8519, 0.9283], ["O", 0.9467, 0.7119, 0.9454], ["Al", 0.6707, 0.1643, 0.9373], ["O", 0.7107, 0.5959, 0.8701], ["Al", 0.1952, 0.5389, 0.5018], ["Al", 0.6769, 0.7533, 0.8576], ["O", 0.5827, 0.7819, 0.6423], ["O", 0.5724, 0.5344, 0.6569], ["O", 0.488, 0.0186, 0.5069], ["O", 0.3564, 0.7708, 0.7682], ["Al", 0.4665, 0.075, 0.5573], ["O", 0.2357, 0.0214, 0.547], ["O", 0.6391, 0.9923, 0.9463], ["O", 0.7431, 0.1829, 0.5073], ["Al", 0.2513, 0.9936, 0.599], ["Al", 0.3417, 0.2975, 0.5962], ["Al", 0.2183, 0.2132, 0.7429], ["O", 0.2811, 0.4465, 0.9454], ["O", 0.6411, 0.4677, 0.7743], ["Zr", 0.8436, 0.1946, 0.8675], ["Al", 0.8158, 0.6012, 0.591], ["O", 0.8486, 0.5191, 0.7922], ["O", 0.6231, 0.0967, 0.8004], ["O", 0.6441, 0.7188, 0.4929], ["Zr", 0.4103, 0.8399, 0.6367], ["O", 0.9477, 0.6767, 0.592], ["Al", 0.1227, 0.8448, 0.8749], ["Al", 0.4274, 0.3633, 0.9385], ["O", 0.1488, 0.6032, 0.9757], ["O", 0.4663, 0.8562, 0.9743], ["Al", 0.0557, 0.0745, 0.922]]}, "definitions": "The barrier for holes is the channel's valence edge less the insulator's, and that for electrons is the insulator's conduction edge less the channel's. By our own rule, the glass's valence edge passes over one filled level for every 20 anions, which in oxides usually puts it 0.2 to 0.7 eV under the highest, and with nitrogen can put it further. Its conduction edge passes over up to as many empty levels that are spread over fewer than ten atoms.", "notes_on_the_results": {"caveats": ["The channel has next to no gap in this calculation, and any that the real one has would lower the barrier for electrons."]}, "run_times": ["r²SCAN and HSE06 on the channel's crystal in our DFT code (8 atoms): 55 s on 16 vCPUs (Intel Xeon).", "melt, quench and vibrations of the glass with PET-MAD, 6 runs (117 atoms): 1,742 to 2,036 s each on 4 vCPUs (AMD EPYC).", "r²SCAN relaxation of the glass in our DFT code, 6 runs (117 atoms): 76 to 155 s each on 16 vCPUs (AMD EPYC).", "levels of the glass in our DFT code, once with HSE06 and twice with dielectric-dependent PBE0, 6 runs (117 atoms): 183 to 351 s each on 16 vCPUs (AMD EPYC, Intel Xeon).", "melt and quench of the insulator on the channel with PET-MAD, 10 runs (260 atoms): 1,237 to 2,279 s each on 16 vCPUs (AMD EPYC).", "r²SCAN relaxation of the stack in our DFT code, 10 runs (260 atoms): 225 to 798 s each on 16 vCPUs (AMD EPYC, Intel Xeon)."]}